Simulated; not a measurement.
{"subject": "A step of wet etching: the Si–H bond of Si(BH₃⁻)(SiH₃)(OH)–H, attacked in water by HO₂⁻, as an oxidant, with 3 further water molecules", "context": "The cluster is a free molecule that stands for one site of silicon with boron, with no lattice to hold it. The etchant is met in the SC-1 clean. Clusters and etchants are crossed systematically, so this needn't be a workable etch, and one step's rate isn't a film's etch rate.", "cluster_smiles": "[BH3-][Si:1](O)([SiH3])[H:2]", "etchant_smiles": "[O-:3][OH:4]", "numbered_atoms": "1 is the centre, 2 leaves it, and 3 or an atom like it attacks, and parts from 4. Protons on N, O, S and halogens are free to move, so the names are of the starting forms.", "total_charge": -2, "method": {"search": "A learned potential (OrbMol-v2), with a correction for the solvent that we fitted to DFT, searched at random for the complexes, intermediates and saddles, with protons passing directly or by way of the other molecules. It kept only paths on which the named etchant breaks the named bond, though a water may bind the centre too, and which leave the cluster's other bonds whole. So an attack by another of the molecules, on another bond or on a capping group may be faster. Most of that search ran on a quicker network that we taught to copy the potential, which then refined the lowest. All structures are closed shells, so no path by way of radicals, or of the solid's own electrons and holes, was searched.", "structures_and_vibrations": "B3LYP-D4 in PySCF, in a C-PCM continuum of water with SMD's radii (but at least 2 Å for metals), then converged the lowest candidates, followed each saddle downhill to both its ends by relaxations in short steps, and gave the vibrations, by differences of its forces. Its basis is def2-SVP on H to F, and def2-TZVP on heavier atoms without the main groups' f functions, with diffuse functions on N, chalcogens and halogens. Every structure, vibration and energy here is from DFT or beyond. ", "energies": "Final energies are single points by PySCF, in the def2-TZVPD basis with density fitting, in SMD's continuum of water at 25 °C, with SMD18's radii for Br and I and at least 2 Å for each metal. Elements past Kr have def2's scalar-relativistic core potentials, and there is no other relativity, no spin–orbit coupling and no counterpoise correction. The second continuum is C-PCM, with 1.2 times the van der Waals radii (1.32 Å for H, and at least 2.4 Å for metals) and no surface tensions. The values in a vacuum are on the same structures. There most ions with two or more negative charges don't bind their last electrons, which only the basis holds in. CCSD(T) is a composite estimate of its basis limit in a vacuum, with ωB97M-V's solvation energy added: Hartree–Fock in quadruple zeta, MP2's correlation extrapolated from triple and quadruple zeta (both by PySCF), and Psi4's DLPNO-CCSD(T) less its local MP2 in triple zeta, with its normal cut-offs, but for a tight one on pairs and looser ones on triples. The bases are jun-cc-pV(n+d)Z for H, B to F and Al to Cl, cc-pwCVnZ for the d block, and aug-cc-pwCVnZ less its highest diffuse shell for the heavier p block, with core potentials from Cu on. The d block's outer cores and the heavier p block's d shells are correlated, and other cores are frozen. On 14 small reactions of ours, the local approximation was 0.014 eV (0.6% of their mean size) from canonical CCSD(T) on average, and at most 0.04 eV (3%), and bound every complex a little too weakly.", "charges_and_bond_orders": "Charges, Wiberg's bond orders (both in intrinsic atomic orbitals) and frontier levels are ωB97M-V's in SMD. Atoms are numbered by their lines in that point's own structure, and angles are in degrees.", "free_energies": "A free energy adds to each method's energy the zero-point and thermal terms of a rigid rotor and harmonic oscillator, with Grimme's free-rotor entropy for soft modes, at 1 mol/L. Each state is the lowest arrangement that was found for it, with no symmetry number or entropy of conformers, so values are for one bond. Changes of conformer and of hydrogen bonds, the moves of protons away from an intermediate's centre or within the reactants' and products' complexes, and a metal's uptake of water are all taken to be fast.", "barriers_and_rates": "The barrier is the largest rise in free energy along the path, from the separate reactants, their complex, or any intermediate that is reached before that rise's top. B3LYP-D4, with estimated thermal terms, judges which minima off the path are so reached. But where such a minimum seemed deep enough to raise the barrier, and its way in lay within about 30 kJ/mol of that top, ωB97M-V at 25 °C settles it for all methods. Every method's barrier is along the path that is lowest by ωB97M-V, which needn't be its own lowest. Rates are Eyring's, with no tunnelling or recrossing. The continuum is that of pure water at 25 °C at every temperature, which is a rough stand-in for a hot or concentrated bath, and its own entropy is counted in the energy. Bringing molecules together costs a gas's entropy here, so a barrier from the separate reactants probably grows too fast with temperature, by roughly 15 kJ/mol in 100 K, and these rates give no reliable activation energy."}, "known_errors": "These calculations missed their check against measurements, in every method. On 31 measured rates of molecules in water, ωB97M-V's barriers are 13 kJ/mol (17%) off on average, which is over a hundredfold in rate. It orders 49 of 53 clearly different pairs of molecules' rates rightly, but its differences are about as far off as the measured ones are large. Against 19 etch rates of Si, Ge and their compounds, each taken as one site's barrier, it's 27 kJ/mol (30%) off, and orders only 16 of 21 clear pairs rightly, so it doesn't predict selectivities. Its 22 activation energies are 30 kJ/mol (51%) too low on average. No molecule tested an oxidation, fluoride's attack on Si, or any bond of Si or Ge but Si–O, and nothing tested HfO₂, ZrO₂, a low-k film or any III–V compound but AlN. For Si–Si and Si–H bonds, ωB97M-V's barriers are 4 kJ/mol (5%) off on average against five etch rates of silicon, in baths with no oxidant. In our oxidations by peroxides, ωB97M-V is on average 14 kJ/mol (about 12% of the barrier) above CCSD(T) at 100 highest saddles whose O–O is over 1.7 Å, by up to 49, but on average level with it at 292 shorter ones. So a barrier with a long O–O is probably too high, and its choice between two mechanisms with unlike O–O lengths is unreliable. The products' complex is the lowest oxidised form that was found, which may lie further steps beyond the last saddle. In our own tests, three new searches in place of the one, with an earlier and less thorough way of following them up, moved 102 barriers by 4 kJ/mol (6%) on average, 13 of them by over 10, and by at most 26. Converging and vibrating the structures again in a triple-zeta basis on every atom moved 21 smaller cases' barriers by 1.2 kJ/mol (1.4%) on average, and by at most 4. The forces leave out the grid's response. Adding it, on a finer grid, moved 34 structures' free energies by 0.3 kJ/mol on average (0.4% of a typical barrier), and by at most 3.", "separate_reactants": {"about": "The zero of every level is the cluster alone at 1 mol/L, and the etchant together with its waters at 1 mol/L, each in the continuum. The etchant's waters are arranged as in a further search, for forms with fewer hydrogen bonds, whose softer vibrations lower the free energy. ", "cluster": {"centre": "Si2", "centre's_charge": 0.83, "centre's_neighbours": [{"atoms": "Si2–H8", "group": "H, which leaves", "length_ang": 1.51, "bond_order": 0.88, "charge": -0.21}, {"atoms": "Si2–B1", "group": "BH₃", "length_ang": 1.994, "bond_order": 1.03, "charge": -0.74, "angle_from_the_leaving_atom": 116}, {"atoms": "Si2–O3", "group": "OH", "length_ang": 1.709, "bond_order": 0.7, "charge": -0.93, "hydrogen_bonds_accepted": 0, "angle_from_the_leaving_atom": 105}, {"atoms": "Si2–Si4", "group": "SiH₃", "length_ang": 2.369, "bond_order": 0.94, "charge": 0.29, "angle_from_the_leaving_atom": 102}], "highest_filled_eV": -8.387, "lowest_empty_eV": 0.977}, "etchant_with_its_waters": {"molecules": "HO₂⁻ + 3 H₂O", "highest_filled_eV": -8.871, "imaginary_modes_counted_as_real_per_cm": ["54i"]}}, "mechanism": "oxidation in several steps", "lowest_path_found": [{"point": "the reactants' complex", "molecules": "BSi₂H₈O⁻ + HO₂⁻ + 3 H₂O", "free_energy_at_25_C_kJ_per_mol": {"ωB97M-V": 30.7, "PBE0-D3(BJ)": 27.1, "r²SCAN-D4": 22.7, "LC-ωPBE-D3(BJ)": 34.9, "CCSD(T)": 31.4, "ωB97M-V in C-PCM": 29.5}, "energy_without_thermal_terms_by_ωB97M-V_kJ_per_mol": -44.3, "centre": "Si2", "centre's_charge": 0.82, "centre's_neighbours": [{"atoms": "Si2–H5", "group": "H, which leaves", "length_ang": 1.505, "bond_order": 0.9, "charge": -0.19}, {"atoms": "Si2–B1", "group": "BH₃", "length_ang": 2.004, "bond_order": 1.01, "charge": -0.75, "angle_from_the_leaving_atom": 115}, {"atoms": "Si2–O3", "group": "OH", "length_ang": 1.694, "bond_order": 0.72, "charge": -0.92, "hydrogen_bonds_accepted": 1, "angle_from_the_leaving_atom": 103}, {"atoms": "Si2–Si4", "group": "SiH₃", "length_ang": 2.372, "bond_order": 0.93, "charge": 0.28, "angle_from_the_leaving_atom": 103}]}, {"point": "saddle 1", "what": "Between the two ends of its descents, Si2–O6 forms.", "unstable_mode_per_cm": "34i", "that_mode_mostly_changes": ["Si2–O6"], "free_energy_at_25_C_kJ_per_mol": {"ωB97M-V": 56.4, "PBE0-D3(BJ)": 60.3, "r²SCAN-D4": 56.0, "LC-ωPBE-D3(BJ)": 61.5, "CCSD(T)": 61.1, "ωB97M-V in C-PCM": 58.3}, "energy_without_thermal_terms_by_ωB97M-V_kJ_per_mol": -12.6, "centre": "Si2", "centre's_charge": 0.79, "centre's_neighbours": [{"atoms": "Si2–H5", "group": "H, which leaves", "length_ang": 1.496, "bond_order": 0.89, "charge": -0.19}, {"atoms": "Si2–B1", "group": "BH₃", "length_ang": 2.021, "bond_order": 1.0, "charge": -0.74, "angle_from_the_leaving_atom": 126}, {"atoms": "Si2–O3", "group": "OH", "length_ang": 1.799, "bond_order": 0.55, "charge": -0.9, "hydrogen_bonds_accepted": 1, "angle_from_the_leaving_atom": 92}, {"atoms": "Si2–Si4", "group": "SiH₃", "length_ang": 2.362, "bond_order": 0.94, "charge": 0.28, "angle_from_the_leaving_atom": 110}, {"atoms": "Si2–O6", "group": "O(O)", "length_ang": 2.282, "bond_order": 0.23, "charge": -0.53, "hydrogen_bonds_accepted": 2, "angle_from_the_leaving_atom": 74}]}, {"point": "intermediate 1", "what": "an adduct", "molecules": "BSi₂H₉O₃²⁻ + 3 H₂O", "free_energy_at_25_C_kJ_per_mol": {"ωB97M-V": 53.2, "PBE0-D3(BJ)": 57.2, "r²SCAN-D4": 52.7, "LC-ωPBE-D3(BJ)": 58.3, "CCSD(T)": 57.7, "ωB97M-V in C-PCM": 54.6}, "energy_without_thermal_terms_by_ωB97M-V_kJ_per_mol": -14.6, "centre": "Si2", "centre's_charge": 0.8, "centre's_neighbours": [{"atoms": "Si2–H5", "group": "H, which leaves", "length_ang": 1.5, "bond_order": 0.88, "charge": -0.2}, {"atoms": "Si2–B1", "group": "BH₃", "length_ang": 2.024, "bond_order": 0.99, "charge": -0.75, "angle_from_the_leaving_atom": 126}, {"atoms": "Si2–O3", "group": "OH", "length_ang": 1.826, "bond_order": 0.52, "charge": -0.91, "hydrogen_bonds_accepted": 1, "angle_from_the_leaving_atom": 90}, {"atoms": "Si2–Si4", "group": "SiH₃", "length_ang": 2.366, "bond_order": 0.93, "charge": 0.27, "angle_from_the_leaving_atom": 112}, {"atoms": "Si2–O6", "group": "O(O)", "length_ang": 2.134, "bond_order": 0.29, "charge": -0.51, "hydrogen_bonds_accepted": 2, "angle_from_the_leaving_atom": 76}]}, {"point": "saddle 2", "what": "Between the two ends of its descents, H5–O6 forms, Si2–H5 breaks, O6–O7 breaks and H14 moves from O3 to O7.", "unstable_mode_per_cm": "572i", "that_mode_mostly_changes": ["H5–O6", "O6–O7"], "free_energy_at_25_C_kJ_per_mol": {"ωB97M-V": 105.6, "PBE0-D3(BJ)": 97.4, "r²SCAN-D4": 65.9, "LC-ωPBE-D3(BJ)": 132.1, "CCSD(T)": 99.2, "ωB97M-V in C-PCM": 100.5}, "energy_without_thermal_terms_by_ωB97M-V_kJ_per_mol": 34.5, "centre": "Si2", "centre's_charge": 0.97, "centre's_neighbours": [{"atoms": "Si2–H5", "group": "H, which leaves", "length_ang": 1.627, "bond_order": 0.57, "charge": -0.23}, {"atoms": "Si2–B1", "group": "BH₃", "length_ang": 2.008, "bond_order": 0.99, "charge": -0.79, "angle_from_the_leaving_atom": 108}, {"atoms": "Si2–O3", "group": "OH", "length_ang": 1.773, "bond_order": 0.57, "charge": -0.91, "hydrogen_bonds_accepted": 1, "angle_from_the_leaving_atom": 140}, {"atoms": "Si2–Si4", "group": "SiH₃", "length_ang": 2.4, "bond_order": 0.85, "charge": 0.22, "angle_from_the_leaving_atom": 84}, {"atoms": "Si2–O6", "group": "O(O)", "length_ang": 1.799, "bond_order": 0.53, "charge": -0.56, "hydrogen_bonds_accepted": 1, "angle_from_the_leaving_atom": 63}], "other_changing_bonds": [{"atoms": "H5–O6", "length_ang": 1.792, "bond_order": 0.17}, {"atoms": "O6–O7", "length_ang": 1.66, "bond_order": 0.77}]}, {"point": "the products' complex", "molecules": "BSi₂H₇O₂²⁻ + 4 H₂O", "free_energy_at_25_C_kJ_per_mol": {"ωB97M-V": -407.9, "PBE0-D3(BJ)": -405.6, "r²SCAN-D4": -410.3, "LC-ωPBE-D3(BJ)": -406.7, "CCSD(T)": -415.3, "ωB97M-V in C-PCM": -404.9}, "energy_without_thermal_terms_by_ωB97M-V_kJ_per_mol": -475.2, "centre": "Si2", "centre's_charge": 1.2, "centre's_neighbours": [{"atoms": "Si2–H5", "group": "H(O), which leaves", "length_ang": 2.725, "bond_order": 0, "charge": 0.37}, {"atoms": "Si2–B1", "group": "BH₃", "length_ang": 1.998, "bond_order": 0.98, "charge": -0.81}, {"atoms": "Si2–O3", "group": "OH", "length_ang": 1.706, "bond_order": 0.7, "charge": -0.95, "hydrogen_bonds_accepted": 0}, {"atoms": "Si2–Si4", "group": "SiH₃", "length_ang": 2.402, "bond_order": 0.85, "charge": 0.19}, {"atoms": "Si2–O6", "group": "O", "length_ang": 1.644, "bond_order": 0.84, "charge": -1.02, "hydrogen_bonds_accepted": 2}]}], "barrier": {"at_25_C_kJ_per_mol": {"ωB97M-V": 105.6, "PBE0-D3(BJ)": 97.4, "r²SCAN-D4": 65.9, "LC-ωPBE-D3(BJ)": 132.1, "CCSD(T)": 99.2, "ωB97M-V in C-PCM": 100.5}, "range_over_the_methods_kJ_per_mol": 66.2, "that_range_as_percent_of_ωB97M-V's_barrier": 63, "by_ωB97M-V_it_runs": "from the separate reactants to saddle 2", "its_parts_by_ωB97M-V_kJ_per_mol": {"energy_in_a_vacuum": 232.8, "the_continuum": -198.3, "zero_point_energy": 9.8, "thermal_enthalpy": -5.4, "minus_T_times_entropy": 66.7}, "the_same_rise_by_the_structures'_B3LYP-D4_kJ_per_mol": 107.4}, "rates": [{"celsius": 25, "barrier_by_ωB97M-V_kJ_per_mol": 105.6, "log10_of_the_rate_per_second_with_1_mol_per_L_of_etchant": {"ωB97M-V": -5.7, "PBE0-D3(BJ)": -4.3, "r²SCAN-D4": 1.2, "LC-ωPBE-D3(BJ)": -10.3, "CCSD(T)": -4.6, "ωB97M-V in C-PCM": -4.8}, "log10_of_the_dilute_rate_constant_from_the_separate_reactants_by_ωB97M-V_L_per_mol_s": -5.7}, {"celsius": 80, "barrier_by_ωB97M-V_kJ_per_mol": 117.2, "log10_of_the_rate_per_second_with_1_mol_per_L_of_etchant": {"ωB97M-V": -4.5, "PBE0-D3(BJ)": -3.3, "r²SCAN-D4": 1.4, "LC-ωPBE-D3(BJ)": -8.4, "CCSD(T)": -3.5, "ωB97M-V in C-PCM": -3.7}}], "net_reaction": {"about": "That bond's reaction with the neutral reagent, between separate molecules in the continuum with no explicit water, each at 1 mol/L but for water, which is pure. The path's own products may differ from these, as by taking up water. Against eight measured equilibria, ωB97M-V's net reactions are 28 kJ/mol (109%) too favourable for the four in which HF replaces a borate's OH, and 6 (47%) off on average for the rest.", "smiles": "OO + [BH3-][SiH](O)[SiH3] >> O + [BH3-][Si](O)(O)[SiH3]", "free_energy_at_25_C_kJ_per_mol": {"ωB97M-V": -432.7, "PBE0-D3(BJ)": -425.0, "r²SCAN-D4": -427.9, "LC-ωPBE-D3(BJ)": -432.8, "CCSD(T)": -443.2, "ωB97M-V in C-PCM": -429.0}, "energy_without_thermal_terms_by_ωB97M-V_kJ_per_mol": -452.1}, "other_saddles_or_held_points": {"about": "These are the structures' own B3LYP-D4 energies, with no thermal terms, above the reactants' complex. None is on the paths above.", "list": [{"between": ["the reactants' complex", "the products' complex"], "is_a_saddle": true, "energy_kJ_per_mol": 94.1, "changing_bonds_ang": ["Si–H 1.63", "H–O 1.75", "O–O 1.69"]}]}, "starts_in_the_search": 7663, "doubts": ["With a charge of -2, the continuum's errors are likely to be much larger than usual."], "series": ["Si(SiH₃)(OH)R–H, in which what changes is the group R on the centre", "Si(BH₃⁻)(SiH₃)(OH)–H with each etchant"], "structures_ang": {"the separate cluster": ["B -1.675 -0.906 -0.537", "Si 0.063 -0.563 0.377", "O 1.298 -1.595 -0.196", "Si 0.897 1.643 0.146", "H -2.026 -2.075 -0.329", "H -1.552 -0.700 -1.750", "H -2.504 -0.122 -0.055", "H 0.059 -0.744 1.876", "H 2.170 -1.495 0.216", "H 0.012 2.647 0.812", "H 2.261 1.845 0.724", "H 0.996 2.065 -1.284"], "the reactants' complex": ["B 0.417 2.531 0.126", "Si 0.138 1.143 -1.292", "O 0.838 -0.371 -1.000", "Si -2.159 0.739 -1.720", "H 0.676 1.514 -2.647", "O 0.862 -1.000 1.531", "O -0.350 -0.337 2.021", "O -0.430 -2.752 -1.605", "O -0.060 -3.423 1.101", "O 2.740 0.838 1.978", "H 1.627 2.734 0.296", "H -0.124 3.573 -0.263", "H -0.109 2.191 1.195", "H 0.876 -0.627 -0.017", "H -2.857 0.190 -0.517", "H -2.441 -0.225 -2.827", "H -2.890 1.994 -2.077", "H -0.241 0.587 1.708", "H -0.377 -3.102 -0.687", "H 0.011 -1.874 -1.520", "H 0.296 -2.499 1.306", "H -0.881 -3.496 1.609", "H 2.070 0.105 1.851", "H 2.368 1.567 1.449"], "saddle 1": ["B -2.175 0.781 0.335", "Si -0.250 0.590 -0.249", "O -0.156 1.770 -1.604", "Si 0.423 -1.285 -1.518", "H 0.930 1.214 0.428", "O 0.213 -0.713 1.566", "O -0.797 -1.738 1.801", "O 2.115 1.959 -3.027", "O -0.549 1.103 3.325", "O 2.487 -2.025 1.514", "H -2.650 -0.200 0.929", "H -2.849 0.969 -0.688", "H -2.270 1.774 1.074", "H -0.948 1.757 -2.161", "H -0.294 -1.332 -2.834", "H 0.213 -2.632 -0.911", "H 1.874 -1.242 -1.892", "H -1.599 -1.283 1.456", "H 2.518 1.080 -2.993", "H 1.268 1.870 -2.508", "H -1.255 1.516 2.800", "H -0.197 0.403 2.693", "H 2.345 -2.797 0.949", "H 1.603 -1.537 1.516"], "intermediate 1": ["B -2.227 0.577 0.462", "Si -0.308 0.516 -0.180", "O -0.405 1.723 -1.546", "Si 0.420 -1.226 -1.605", "H 0.846 1.278 0.401", "O 0.317 -0.671 1.479", "O -0.568 -1.801 1.725", "O 1.727 2.177 -3.088", "O -0.224 0.892 3.552", "O 2.731 -1.728 1.266", "H -2.614 -0.410 1.111", "H -2.956 0.684 -0.535", "H -2.359 1.584 1.176", "H -1.227 1.632 -2.049", "H -0.503 -1.383 -2.776", "H 0.551 -2.599 -1.029", "H 1.753 -0.941 -2.230", "H -1.437 -1.401 1.487", "H 2.157 1.315 -3.189", "H 0.923 1.991 -2.523", "H -1.038 1.340 3.280", "H 0.003 0.308 2.767", "H 2.633 -2.514 0.709", "H 1.806 -1.345 1.334"], "saddle 2": ["B -0.355 -0.286 -3.084", "Si -0.055 0.231 -1.167", "O 1.027 -0.938 -0.387", "Si 1.541 2.011 -0.959", "H -1.131 1.388 -0.778", "O -1.422 -0.246 -0.100", "O -1.430 -1.845 0.346", "O -0.726 0.808 2.413", "O -2.044 -1.645 3.028", "O 1.855 -0.246 2.081", "H -0.860 0.657 -3.715", "H 0.723 -0.603 -3.615", "H -1.126 -1.261 -3.124", "H 0.489 -1.711 -0.130", "H 1.149 3.147 -1.858", "H 1.614 2.639 0.404", "H 2.981 1.743 -1.303", "H 2.587 0.384 2.006", "H -1.038 0.519 1.524", "H 0.216 0.526 2.417", "H -1.622 -0.764 3.095", "H -1.920 -1.843 2.070", "H -2.072 -2.177 -0.304", "H 1.620 -0.490 1.141"], "the products' complex": ["B 2.350 -1.456 0.489", "Si 0.900 -0.250 -0.171", "O 1.579 1.114 -0.936", "Si -0.450 -1.234 -1.896", "H -1.244 1.295 0.493", "O -0.194 0.263 0.945", "O -1.912 2.008 0.172", "O -0.445 2.813 -1.959", "O 0.835 0.626 3.331", "O -1.963 -1.497 1.798", "H 2.994 -0.874 1.380", "H 1.834 -2.480 0.963", "H 3.114 -1.768 -0.438", "H 0.927 1.734 -1.331", "H -1.459 -0.310 -2.513", "H 0.319 -1.782 -3.061", "H -1.263 -2.397 -1.406", "H -2.191 -2.043 1.032", "H -1.067 2.548 -1.230", "H -0.800 2.389 -2.755", "H 1.673 0.141 3.308", "H 0.447 0.490 2.406", "H -2.710 1.517 -0.072", "H -1.275 -0.847 1.451"]}, "run_times": ["search by a learned potential (OrbMol-v2) plus a model of solvation (24 atoms): 959 s on 32 vCPUs (Intel Xeon).", "convergence of saddles, with the descents to their ends, by B3LYP-D4 in C-PCM water, in PySCF, 3 runs (24 atoms): 636 to 1,566 s each on 8 vCPUs (AMD EPYC).", "relaxation of the lowest candidates by B3LYP-D4 in C-PCM water, in PySCF, 3 runs (24 atoms): 251 to 730 s each on 8 vCPUs (AMD EPYC).", "vibrations by B3LYP-D4 in C-PCM water, in PySCF, 5 runs (24 atoms): 478 to 728 s each on 16 vCPUs (AMD EPYC, Intel Xeon).", "search by a learned potential (OrbMol-v2) plus a model of solvation, 3 runs (12 to 13 atoms): 16 to 329 s each on 16 vCPUs (AMD EPYC).", "relaxation of the lowest candidates by B3LYP-D4 in C-PCM water, in PySCF, 5 runs (3 to 13 atoms): 17 to 139 s each on 4 vCPUs (AMD EPYC, Intel Xeon).", "vibrations by B3LYP-D4 in C-PCM water, in PySCF, 5 runs (3 to 13 atoms): 7 to 182 s each on 4 vCPUs (AMD EPYC).", "search by a learned potential (OrbMol-v2) plus a model of solvation, 2 runs (3 to 4 atoms): 10 to 60 s each on 4 vCPUs (AMD EPYC).", "def2-TZVPD single points in PySCF, in four functionals in SMD water, and in ωB97M-V also in C-PCM and a vacuum, 10 runs (3 to 24 atoms): 18 to 794 s each on 4 vCPUs (AMD EPYC, Intel Xeon)."]}